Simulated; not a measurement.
{"kind": "the pinning of a ferroelectric domain wall by a point defect", "material": "ZrO₂", "phase": "the polar orthorhombic phase (Pca2₁), with its long axis a, its polar and spacer layers of oxygen stacked along b, and its polar axis c. Its non-polar parent is taken as the cubic fluorite", "condition": "on its own relaxed lattice", "wall": "180° wall on (010), with the tetragonal pattern reversed and the polar layers in register, which is locally Pbca", "domains": "B is A under the operation (a,b,−c) about a cation's site of the cubic fluorite. The tetragonal pattern is the oxygen columns' alternating shift along a.", "route": "As the wall moves, the threefold oxygens pass through the cations' plane, into the next tetrahedron along c. A layer that is half switched shears towards the monoclinic phase, and isn't counted as a form of this wall.", "defect": "Y in place of Zr paired with a vacancy of O, with a charge of +1", "site": "at (0, 0, 0) and (−0.25, −0.25, 0.25) of the non-polar parent's cell. The oxygen's site has 3 cation neighbours in A and 3 in B", "method": "Plane-wave PAW DFT at 0 K, with no applied field and no zero-point energy, in our DFT code, whose builds are named with the runs below. The main method is r²SCAN+rVV10, on whose forces the structures were relaxed. The periodic cell has 168 sites and two walls, and is 35 Å long. Its vectors are held at the clean cell's, midway through a step. The defect repeats every 7.3 Å along the wall, one to 54 Å², and every energy is for that area. A uniform background balances its charge, with no correction. Its images make a charged sheet, whose field can attract a wall that is more polarisable than a domain. One wall was put at 4 places, 5.1 Å apart. At each, the defect began on its own site, wherever the switching had carried that, and its diffusion wasn't searched. Deep in a domain the defect lies 12.0 Å or more from either wall. Each time DFT relaxed it, the learned potential PET-MAD then relaxed 11 shaken copies, and DFT tried the lowest other forms that it found, and those from the wall's other places, if any. PET-MAD also relaxed up to 24 starts each time with one nearby oxygen moved by about 1 Å. DFT tried up to three low forms from those, and any like forms from the other places, short of a hop, which lowered none of the structures. Switching carries one part of the defect along, and a wall that leaves it behind wasn't calculated. A wall's stated distance leaves out any slide or lean of under a fifth of a step. At its lowest place, the host's moves and any empty site count from a clean cell whose wall lies only about there, which can shift them by 0.1 Å or more. A climbing elastic band joins each place to the next. It began on the clean wall's path, and on another too where PET-MAD found a lower one from other orders of the moving rows. Those bands passed a lower form, which was relaxed as a further place, without shaken copies. Its band was split there, and the parts were relaxed again. The values in r²SCAN, PBEsol, LDA and HSE06 are single points on the main method's structures, stretched to each one's own lattice, which tend to agree better than separate relaxations would. Our DFT code's energies are on a shifted 2×2×1 k-mesh, at a cutoff of 540 eV (510 in HSE06). Its search for lower electronic states was on for each of those points, which were closed shells, without spin.", "numerical_checks": "For 55 cases in AlN, GaN and ZnO, a cell of 1.5 or 2 times the area, with longer columns, changed 54 bindings by 0.012 eV on average (7% of their mean size, and 0.15 eV at most, though some under 0.04 eV rose by half or more), and one by 0.22 eV, or 46% (GaN's N vacancy with a charge of +3, which took another form in the wider cell). But the barrier through the defect, less the clean wall's, fell in 46 of the 47 that have one, on average by about 100% of its mean size, and in nine enough to change its sign. For three defects in PbTiO₃, at 2.25 times the area, those two changes were 27% and 87%. For six at HfO₂'s Pbca wall, at twice the area, they were 7% and 104%, and for a charged vacancy the second changed sign. At another of HfO₂'s (010) walls three bindings fell by 8 to 38%, most for a charged vacancy that had held the wall partway through a step. So barriers, and such bindings, hold only for the cell that is named. Other walls of fluorites, and the niobates, hadn't been compared so. In 16 cases VASP's bindings on the same structures differed by 4% on average. Three times as many shaken copies changed none of 15 defects in AlN, HfO₂ and PbTiO₃ by over 1 meV, but shakes can miss a lower form altogether. Only fluorites can have had such starts, and the method says if they did. ", "lab_check": "No measured wall energy, barrier or binding energy was found for HfO₂ or ZrO₂, so these values are unchecked. Of the first twelve 180° walls calculated in Hf₀.₅Zr₀.₅O₂, the main method's lowest is the one that is locally Pbca, which is the one that has been imaged (PMC8814215). That is a weak test, since earlier calculations agree. A preprint's line scans find more La at two of HfO₂'s walls than in the domains (arXiv:2603.15041), and our mark, set beforehand, was that La paired with a vacancy binds by over 0.05 eV at more than half of the walls. It does so at four of the six that were calculated, one of them by only 0.07 eV, and the other two give no binding, since the vacancy hops. That too is weak, as it tests only a sign, and our rule for telling a hop was settled after those runs.", "doubts": ["Some of these results are doubtful; see the notes after them."], "frame": "The wall lies in the xy plane, with the domain A above it and B below, and a step moves it upwards, so that B grows. From the non-polar parent, A's cations are shifted against its anions towards +x, and B's towards −x, and at a 90° wall both towards +z as well. A row is a line of atoms along x.", "energy_deep_in_B_less_that_deep_in_A_eV": {"r²SCAN+rVV10": 0.001, "r²SCAN": 0.0, "PBEsol": 0.001, "LDA": 0.0, "HSE06": -0.002}, "clean_wall's_barrier_eV": {"r²SCAN+rVV10": 0.656, "r²SCAN": 0.688, "PBEsol": 0.65, "LDA": 0.69, "HSE06": 0.768}, "as_the_wall_passes": {"states": ["defect deep in A", "wall 8.2 Å below the pair's middle", "top of band 1", "wall 3.2 Å below the pair's middle", "top of band 2", "wall 1.9 Å above the pair's middle, after a hop", "top of band 3", "wall 1.9 Å above the pair's middle", "top of band 4", "wall 6.9 Å above the pair's middle", "defect deep in B"], "energies_eV": {"r²SCAN+rVV10": [0.0, 0.038, 0.905, 0.139, 0.759, -0.207, 0.398, 0.018, 0.714, 0.005, 0.001], "r²SCAN": [0.0, 0.038, 0.942, 0.127, 0.79, -0.199, 0.387, 0.006, 0.738, 0.004, 0.0], "PBEsol": [0.0, 0.032, 0.871, 0.126, 0.75, -0.186, 0.373, 0.008, 0.695, 0.004, 0.001], "LDA": [0.0, 0.037, 0.916, 0.157, 0.807, -0.226, 0.408, 0.023, 0.744, 0.005, 0.0], "HSE06": [0.0, 0.041, 1.036, 0.128, 0.876, -0.229, 0.395, 0.001, 0.814, 0.002, -0.002]}}, "in_r²SCAN+rVV10": {"clean_wall_energy_mJ_per_m2": -23, "single_domain": {"lattice_Å": {"a": 5.271, "b": 5.06, "c": 5.083}, "change_of_polarisation_as_the_wall_passes_by_Berry_phases_µC_per_cm2": 132.8}, "deep_in_A": {"Y in place of Zr": {"distances_to_the_nearest_counter_ions_Å": [2.18, 2.21, 2.23, 2.27, 2.29, 2.29, 2.81, 3.49], "Bader_charge": 2.22}, "a vacancy of O": {"distances_of_the_nearest_counter_ions_from_the_empty_site_Å": [2.1, 2.31, 2.37, 3.28]}, "from_the_first_part_to_the_second_Å": [0.79, -0.85, -1.75], "furthest_move_of_a_host_atom": "O, by 0.45 Å"}, "deep_in_B": {"Y in place of Zr": {"distances_to_the_nearest_counter_ions_Å": [2.18, 2.21, 2.23, 2.27, 2.29, 2.29, 2.8, 3.49], "Bader_charge": 2.22}, "a vacancy of O": {"distances_of_the_nearest_counter_ions_from_the_empty_site_Å": [2.1, 2.3, 2.37, 3.29]}, "from_the_first_part_to_the_second_Å": [-0.79, -0.85, -1.76], "furthest_move_of_a_host_atom": "O, by 0.46 Å"}, "at_the_lowest_of_the_wall's_places": {"note": "The defect has left its named site here."}}, "from_the_last_filled_level_to_the_first_empty_one_on_the_k-mesh_deep_in_A_deep_in_B_and_at_the_lowest_place_eV": {"about": "The charged sheet bends the bands across this cell, which can narrow these by 1 eV or more, and in a squat cell its images can widen them. So they're neither the crystal's gap nor a lone defect's level.", "r²SCAN+rVV10": [3.66, 3.67, 4.07], "HSE06": [4.73, 4.74, 5.16], "with_the_walls_and_no_defect": {"r²SCAN+rVV10": 4.53, "HSE06": 5.66}}, "structure_in_r²SCAN+rVV10": {"about": "The atoms within 3.9 Å of the first-named part of the defect at the lowest of the wall's places, in Å from it. It has hopped there, and a vacancy's centre is still its old site.", "atoms": ["Y 0.000 0.000 0.000", "O -1.322 -1.375 1.205", "O 1.291 1.246 1.445", "O 1.230 -1.556 1.202", "O -1.349 1.246 1.427", "O -1.163 1.638 -1.242", "O -1.466 -1.232 -1.408", "O 1.564 1.307 -1.271", "O 1.436 -1.589 -1.377", "Zr 2.467 -0.296 2.500", "Zr -2.657 2.345 0.160", "Zr 2.644 2.403 0.192", "Zr -2.467 0.065 -2.596", "Zr -0.071 -2.484 -2.584", "Zr -2.589 -0.256 2.483", "Zr -0.058 -2.565 2.534", "Zr -0.049 2.670 2.425", "O 0.629 -0.793 3.484", "Zr 2.560 -0.110 -2.576", "O -3.509 0.702 -0.983", "Zr -0.090 2.649 -2.669", "Zr -2.438 -2.868 0.192", "Zr 2.426 -2.927 0.160", "O -0.840 -3.603 -0.972"]}, "notes_on_the_results": {"doubts": ["In 1 of the 11 states, which are marked below, an atom has entered the vacancy's cage of counter-ions or gone over halfway to its site, or lies over 1.8 Å off the clean wall's path. Their energies include that hop, so no binding, barrier or difference between the domains is given that would rest on them."]}, "run_times": ["r²SCAN+rVV10 relaxation of the unit cell in our DFT code, with starts or steps proposed by the learned potential PET-MAD, and its Berry phases (12 atoms): 42 s on 8 vCPUs (AMD EPYC).", "r²SCAN+rVV10 relaxations and elastic bands of a clean wall in our DFT code, with starts or steps proposed by the learned potential PET-MAD and a rough term for long-range fields (84 atoms): 971 s on 16 vCPUs (AMD EPYC).", "r²SCAN+rVV10 single points in our DFT code, with a search for lower electronic states, 3 runs (84 to 168 atoms): 196 to 1,414 s each on 16 vCPUs (AMD EPYC).", "r²SCAN+rVV10 relaxations and elastic bands of the clean wall in the defect's cell, in our DFT code, with starts or steps proposed by the learned potential PET-MAD (168 atoms): 1,750 s on 16 vCPUs (AMD EPYC).", "r²SCAN+rVV10 relaxations of the defect with the wall at one place, in our DFT code, with starts or steps proposed by the learned potential PET-MAD, 7 runs (167 atoms): 218 to 3,106 s each on 16 vCPUs (AMD EPYC, Intel Xeon, Intel Xeon Platinum 8375C).", "r²SCAN+rVV10 relaxations in our DFT code, where the defect's forms at the wall's places differed, from each other's, 2 runs (167 atoms): 14 to 284 s each on 16 vCPUs (AMD EPYC, Intel Xeon).", "a search by the learned potential PET-MAD for forms of the defect with one anion moved far, and r²SCAN+rVV10 relaxations in our DFT code of any low ones, 6 runs: 202 to 342 s each on 16 vCPUs (AMD EPYC, AMD EPYC 9755, Intel Xeon).", "r²SCAN+rVV10 elastic bands of one step of the wall, in our DFT code, with starts or steps proposed by the learned potential PET-MAD, 3 runs (167 atoms): 986 to 2,223 s each on 16 vCPUs (AMD EPYC, Intel Xeon).", "r²SCAN+rVV10 elastic band in our DFT code, repeated with more images, with starts or steps proposed by the learned potential PET-MAD, 2 runs (167 atoms): 1,086 to 1,430 s each on 16 vCPUs (AMD EPYC 9755).", "r²SCAN relaxation of the unit cell in our DFT code, with starts or steps proposed by the learned potential PET-MAD, and its Berry phases (12 atoms): 49 s on 8 vCPUs (AMD EPYC).", "r²SCAN single points in our DFT code, with a search for lower electronic states, 2 runs (167 to 168 atoms): 416 to 852 s each on 16 vCPUs (AMD EPYC, AMD EPYC 9R45).", "PBEsol relaxation of the unit cell in our DFT code, with starts or steps proposed by the learned potential PET-MAD, and its Berry phases (12 atoms): 51 s on 8 vCPUs (AMD EPYC).", "PBEsol single points in our DFT code, with a search for lower electronic states, 2 runs (167 to 168 atoms): 216 to 638 s each on 16 vCPUs (AMD EPYC 9755, Intel Xeon).", "LDA relaxation of the unit cell in our DFT code, with starts or steps proposed by the learned potential PET-MAD, and its Berry phases (12 atoms): 42 s on 8 vCPUs (AMD EPYC).", "LDA single points in our DFT code, with a search for lower electronic states, 2 runs (167 to 168 atoms): 222 to 445 s each on 16 vCPUs (AMD EPYC, Intel Xeon).", "HSE06 relaxation of the unit cell in our DFT code, with starts or steps proposed by the learned potential PET-MAD (12 atoms): 51 s on 8 vCPUs (AMD EPYC).", "HSE06 single points in our DFT code, with a search for lower electronic states, 2 runs (167 to 168 atoms): 2,705 to 5,831 s each on 16 vCPUs (AMD EPYC)."]}